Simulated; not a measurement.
{"formula": "Sr5LaZn6", "space_group": "Cmmm", "property": "orbital make-up of the electronic states", "method": {"name": "r²SCAN, with Löwdin's projections of the states", "program": "our DFT code", "known_error": "In our tests on 61 crystals, our DFT code and VASP agreed within 0.05 eV on a centre and 1 point on a share nine times in ten, but another choice of orbitals often changes a share by 10 to 60% of itself, and typically moves a centre by 0.1 eV, or by 0.3 for an early metal's d and 0.7 for a metal's p."}, "notes": ["Our DFT code projects the states on free atoms' orbitals, made orthogonal by Löwdin's method, and our own script averages over energy, so counts and shares are approximate.", "A shell's centre is the mean energy of the middle 80% of its filled states, over all its element's atoms, and its marks are the means around their 10% and 90% points. Its count includes its share of the bonds, so a formally empty shell has one too.", "In our tests against measurement (in arXiv:1505.05245 and arXiv:2007.11150), r²SCAN put the d states of Zn and Cd 1.6 to 3.2 eV too high.", "Energies are from the Fermi level, and states are counted down to −12 eV, or −17 for La 5d and Zn 3d. A shell may have gaps between its marks, so its centre is a mean and needn't be a level. Weight in a distant band can pull a mark far out, and the centre too.", "Densities of states are of both spins, and are converged to about 5%, except beside narrow peaks and in dips. Those at the Fermi level are averaged over about 0.1 eV, so beside a steep edge they take in its tail.", "The rest of the states lies in shells that aren't named, such as most elements' outer s, or in no orbital, as between the atoms. Most metals' empty p shells aren't projected on, so their neighbours' counts and shares take in part of that weight.", "The empty d shell of Sr is projected on for the shares, and not for the counts.", "The d shells of Sr and La are wide enough to take in part of the neighbours' states, so their weight in the filled states and at the Fermi level can be too high.", "The f shell of La is empty in the free atom, so its count is mixed in from other states, and its weight in the filled states and at the Fermi level depends much on the projection."], "values": {"filled_shells": {"La 5d": {"electrons_per_atom": 3.2, "centre_eV": -1.47, "lower_mark_eV": -4.0, "upper_mark_eV": -0.2}, "La 4f": {"electrons_per_atom": 0.2, "centre_eV": -0.69, "lower_mark_eV": -3.6, "upper_mark_eV": -0.1}, "Zn 3d": {"electrons_per_atom": 10.0, "centre_eV": -7.19, "lower_mark_eV": -7.2, "upper_mark_eV": -7.1}}, "states_at_the_fermi_level_per_eV_per_atom": 0.64, "mean_states_per_eV_per_atom_in_ranges_from_the_fermi_level": {"−1.5 to 0 eV": 0.65, "−0.3 to 0 eV": 0.67, "0 to 0.3 eV": 0.64, "0 to 1.5 eV": 0.63}, "shares_at_the_fermi_level_percent": {"Sr 4d": 45, "La 5d": 15, "La 4f": 2, "the rest": 38}, "states_at_the_fermi_level_per_eV_per_atom_of_its_element": {"Sr 4d": 0.69, "La 5d": 1.12, "La 4f": 0.17, "Zn 3d": 0.006}}, "structure": {"cell": {"a": 5.46, "b": 16.402, "c": 7.694}, "sites": [["Sr", "2a", 0, 0, 0], ["Sr", "4i", 0, 0.3334, 0], ["Sr", "4j", 0, 0.3312, 0.5], ["La", "2d", 0, 0, 0.5], ["Zn", "4l", 0, 0.5, 0.2711], ["Zn", "8n", 0, 0.1615, 0.2584]], "relaxed_in": "r²SCAN", "starting_structure": "a calculated one from the Alexandria database"}, "ground_state": {"method": "r²SCAN", "program": "our DFT code", "energy_above_hull_meV_per_atom": 39, "magnetic_order": "none"}, "notes_on_the_results": {"notes": ["Within 1.5 eV of the Fermi level the density of states, per eV and atom and averaged over about 0.1 eV, is highest (0.87) at −0.60 eV. Within 1.5 eV of the Fermi level it is lowest (0.22) at the lower end of that range."]}, "run_times": {"this_property": ["Our DFT code, r²SCAN single point with density of states, 2 runs (12 atoms, 245 k-points, 1,521-point k-mesh for the density of states): 49 to 80 s each on 16 vCPUs (AMD EPYC).", "Of these, the runs added for the analysis of the shells (methods run: r²SCAN) used 21 vCPU-minutes.", "Of these, the runs added for the analysis of the Fermi level (methods run: r²SCAN) used 13 vCPU-minutes.", "A calculation may also rest on runs that weren't added for it."]}}